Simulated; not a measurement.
{"formula": "C22H14N4O4", "space_group": "P-1", "property": "band gap", "method": {"name": "HSE06, without phonons or spin–orbit coupling, but for the values that name the coupling", "program": "dft", "known_error": ""}, "notes": ["Coordinates of k are in the reciprocal axes of the conventional cell."], "structure": {"cell": {"a": 4.301, "b": 6.616, "c": 16.579, "alpha": 101.43, "beta": 90.5, "gamma": 105.57}, "sites": [["C", "2i", 0.0239, 0.3335, 0.4351], ["C", "2i", 0.0298, 0.9362, 0.162], ["C", "2i", 0.056, 0.1708, 0.3692], ["C", "2i", 0.0842, 0.809, 0.0872], ["C", "2i", 0.0973, 0.4991, 0.5804], ["C", "2i", 0.0973, 0.0362, 0.312], ["C", "2i", 0.1202, 0.3354, 0.5166], ["C", "2i", 0.1406, 0.9002, 0.2387], ["C", "2i", 0.232, 0.6497, 0.0873], ["C", "2i", 0.2858, 0.7362, 0.2376], ["C", "2i", 0.3287, 0.6114, 0.1625], ["H", "2i", 0.0002, 0.8363, 0.0295], ["H", "2i", 0.1756, 0.5008, 0.6428], ["H", "2i", 0.1721, 0.827, 0.7841], ["H", "2i", 0.2223, 0.8897, 0.8888], ["H", "2i", 0.2161, 0.208, 0.529], ["H", "2i", 0.2757, 0.5541, 0.03], ["H", "2i", 0.3669, 0.7055, 0.2947], ["O", "2i", 0.4357, 0.5887, 0.7718], ["O", "2i", 0.4882, 0.667, 0.9059], ["N", "2i", 0.1204, 0.9121, 0.8375], ["N", "2i", 0.4766, 0.4436, 0.1617]], "relaxed_in": "r²SCAN+rVV10", "starting_structure": "a measured one from the Crystallography Open Database"}, "values": {"band_gap_eV": 1.98, "gap_type": "direct", "valence_top_at": "zone-boundary point k = (0.5, 0, 0)", "conduction_bottom_at": "zone-boundary point k = (0.5, 0, 0)", "least_direct_gap_eV": 1.98, "band_gap_with_spin_orbit_eV": 1.98}, "ground_state": {"method": "r²SCAN+rVV10", "program": "dft", "energy_above_hull_meV_per_atom": 414, "band_gap_eV": 1.41, "magnetic_order": "none"}, "notes_on_the_results": {"notes": ["The valence bands are as high at the zone-boundary point k = (0.5, 0, −0.5), to within 0.01 eV.", "The conduction bands are as low at a point near k = (0.39, 0.11, −0.42), to within 0.01 eV.", "Spin–orbit coupling doesn't change the gap in r²SCAN on this structure, and so is taken not to change HSE06's."]}, "run_times": {"this_property": ["HSE06 single point with band energies (44 atoms, 40 k-points, bands at 5 k-points): 39 s on 32 vCPUs (AMD EPYC).", "r²SCAN single point, 2 runs (44 atoms): 7 s (24 k-points) and 15 s (108 k-points) on 16 vCPUs (AMD EPYC).", "r²SCAN single point with band energies, 2 runs (44 atoms, 24 k-points): 13 s (bands at 45 k-points) and 20 s (bands at 92 k-points) on 16 vCPUs (AMD EPYC).", "r²SCAN+SOC single point with band energies (44 atoms, 24 k-points, with a search for the band edges over many further k-points): 19 s on 16 vCPUs (AMD EPYC).", "Together these used 41 vCPU-minutes.", "Of these, the runs added for a study of the band edges with spin–orbit coupling (methods run: r²SCAN, r²SCAN+SOC) used 20 vCPU-minutes.", "A calculation may also rest on runs that weren't added for it."]}}